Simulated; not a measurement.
{"formula": "Y3Al5O12", "space_group": "Ia-3d", "property": "a dopant's or impurity's charge states, levels and formation energy", "of": {"defect": "La on Y's site"}, "series": ["Guests on Y's site in Y3Al5O12 (Ia-3d)", "La on Y's site in different crystals"], "results": {"r²SCAN": {"method": {"name": "r²SCAN supercell at one k-point, searched from several starting structures in PBEsol, corrected for its size, and set against HSE06's band edges", "program": "VASP 6.6.1 for the supercells and the alignment of the band edges, and our DFT code for the host's permittivities, gap in HSE06 and competing phases, with our own scripts for the search, the relaxations and the size correction", "known_error": "As it's run here, against 16 measured levels of s and p elements on a site (12 in Si or Ge), this method was 0.09 eV off on average, or 7% of the gap (34% at worst), where guessing mid-gap is 31% off. That passed our mark. It gave no value for 2 more. The tests of the method as it's run here weren't blind: the calculation, and our rules for which values count, were refined after results on those cases had been seen, though nothing was fitted to them. Formation energies were checked only for 8 interstitial 3d metals in Si, and were 0.43 eV (16%) from measured ones on average, and mostly too low.", "formation_energies": "They are VASP's, all raised by 0.07 eV, which is our DFT code's difference from it on single points at a charge of 0, each with its own elements. That is because VASP's PAW files here are lighter."}, "values": {"host_band_gap_in_HSE06_eV": 6.25, "stable_charges": [0, -1], "transition_levels": [{"charges": "0/-1", "above_valence_band_eV": 6.17, "below_conduction_band_eV": 0.08}], "formation_energy_with_fermi_level_at_valence_band_top_eV": {"0": 0.67, "-1": 6.84, "-2": 13.69}, "formation_energy_with_fermi_level_in_mid_gap_eV": 0.67, "growth_for_these_energies": {"favours_the_defect": "most", "chemical_potentials_from_elements_at_0_K_eV": {"La": -8.14, "Y": -8.43}, "in_equilibrium_with": ["solid Al₂O₃ from the Materials Project", "solid LaAlO₃ from the Materials Project"]}, "unpaired_electrons": {"0": 0, "-1": 1}}, "bader_charges": {"method": "Bader's partition of r²SCAN's density in our DFT code, on VASP's structures and spins, in units of e. They are usually much smaller than formal charges.", "by_the_cell's_charge": {"0": {"guest": 2.14, "atom_that_it_replaces": 2.25, "nearest_neighbours": [{"element": "O", "count": 8, "mean_charge": -1.63, "in_the_perfect_crystal": -1.64}]}, "−1": {"guest": 1.99, "atom_that_it_replaces": 2.25, "nearest_neighbours": [{"element": "O", "count": 8, "mean_charge": -1.64, "in_the_perfect_crystal": -1.64}]}}}, "second_code": {"method": "Our DFT code repeated the stable states in r²SCAN as single points on VASP's structures and spins, with its own PAW files and its own energies of the elements. It then searched each for a lower electronic state, with the spin free and the atoms held. The structures, the band edges, any change in a larger supercell and any hydrogen-like estimate are taken from the first calculation, so those aren't checked. For a localised carrier only the closed shell at its structure was repeated, since its energy is taken from that.", "levels_above_valence_band": {"(0/−1)": {"VASP_eV": 6.17, "dft_eV": 6.16, "difference_as_percent_of_the_gap": -0.3}}, "formation_energy_from_the_elements_in_mid_gap": {"VASP_eV": 0.9, "dft_eV": 0.96, "difference_as_percent": 7.7}, "search_by_charge": {"0": "It found no state more than 0.05 eV lower.", "−1": "It found no state more than 0.05 eV lower."}}, "g0w0": {"method": "Our DFT code ran G₀W₀ from r²SCAN, without spin–orbit coupling, on the host's own cell, with a k-mesh of 2×2×2, and on the defect's closed shells, with the supercell's 80 sites and one k-point. A closed shell's quasiparticle gives the level with the atoms held, and our own code corrects that for the cell's size, taking its charge as a point. VASP's energy of the relaxation that follows is added where an electron leaves, and subtracted where one arrives. A level that takes several electrons at once is the mean of its steps. These levels weren't converged in the cell's size or checked against measurements, and a d or f level can depend strongly on the functional from which G₀W₀ starts.", "host's_gap_eV": 7.38, "levels": {"(0/−1)": {"r²SCAN's_level_as_percent_of_HSE06's_gap": 99, "no_value_in_G₀W₀": "Some of the charge went to a band."}}}}, "HSE06": {"method": {"name": "HSE06 supercell at one k-point, with the atoms relaxed from where r²SCAN left them after a search in PBEsol, and corrected for its size", "program": "Our DFT code, after the semilocal runs in VASP 6.6.1, with our own scripts for the search, the relaxations and the size correction", "known_error": "As it's run here, against 18 measured levels of s and p elements on a site (13 in Si or Ge), this method was 0.08 eV off on average, or 9% of the gap (36% at worst), and mostly too high, where guessing mid-gap is 32% off. That passed our mark. The tests of the method as it's run here weren't blind: the calculation, and our rules for which values count, were refined after results on those cases had been seen, though nothing was fitted to them."}, "values": {"host_band_gap_eV": 6.28, "stable_charges": null, "transition_levels": [{"charges": "+1/0", "above_valence_band_eV": null, "below_conduction_band_eV": null}, {"charges": "0/-1", "above_valence_band_eV": 6.2, "below_conduction_band_eV": 0.08}]}}, "DD-RSH-CAM": {"method": {"name": "DD-RSH-CAM supercell at one k-point, with the atoms relaxed from where r²SCAN left them after a search in PBEsol, and corrected for its size", "program": "Our DFT code, after the semilocal runs in VASP 6.6.1, with our own scripts for the search, the relaxations and the size correction", "known_error": "As it's run here, against 16 measured levels of s and p elements on a site (13 in Si or Ge), this method was 0.10 eV off on average, or 10% of the gap (42% at worst), and mostly too high, where guessing mid-gap is 31% off. That passed our mark. It gave no value for 2 more. The tests of the method as it's run here weren't blind: the calculation, and our rules for which values count, were refined after results on those cases had been seen, though nothing was fitted to them."}, "values": {"host_band_gap_eV": 8.08, "stable_charges": null, "transition_levels": [{"charges": "+1/0", "above_valence_band_eV": null, "below_conduction_band_eV": null}, {"charges": "0/-1", "above_valence_band_eV": 7.46, "below_conduction_band_eV": 0.62}]}}}, "agreement": "This defect has no settled list of stable charges in HSE06 or DD-RSH-CAM, so the functionals aren't compared on those, or on whether it has donor or acceptor levels. The one level that can be compared is (0/−1): r²SCAN, HSE06 and DD-RSH-CAM put it 99%, 99% and 92% of the way up their gaps, and differ by 7% of the gap. Levels that aren't settled in HSE06 and DD-RSH-CAM are left out of this comparison, and may differ more. These results aren't independent: the hybrids start from r²SCAN's structures and spins, or from each other's, and try no other charge, and r²SCAN takes HSE06's band edges.", "formation_energy_from_the_elements_in_mid_gap": {"about": "The guest comes from its element at 0 K, and any atom that it replaces returns to its own, so no compound limits their chemical potentials. The Fermi level is in the middle of HSE06's gap, and each method has its own lowest charge there. The elements have r²SCAN's structures and magnetic orders in each method, but for weak moments and moves worth under 0.05 eV, and any change that r²SCAN found in a larger supercell is added in each. Unless it's noted otherwise, the r²SCAN and rev-vdW-DF2 values are VASP's, shifted by our DFT code's difference from it on single points in r²SCAN. The HSE06 value comes from the same code and supercells as its levels, with no dispersion forces. The rev-vdW-DF2 value comes from single points in VASP on r²SCAN's structures and spins, at each charge within 0.5 eV of the lowest in r²SCAN. HSE06's and rev-vdW-DF2's formation energies haven't been checked against measurements. HSE06's value rests on elemental La and Y, and a hybrid is poorly suited to a metal with partly filled d bands.", "r²SCAN": {"program": "VASP, shifted towards our DFT code", "charge": 0, "energy_eV": 0.96}, "HSE06": {"program": "our DFT code", "charge": 0, "energy_eV": 0.92, "by_charge_with_fermi_level_at_valence_band_top_eV": {"0": 0.92, "−1": 7.12}}, "rev-vdW-DF2": {"program": "VASP, shifted towards our DFT code", "charge": 0, "energy_eV": 0.96}, "agreement": {"on_the_sign": "they agree", "spread_eV": 0.04, "spread_as_percent_of_the_mean_size": 4}}, "explaining_quantities": {"about": "These are for the first supercell, and the charges that came out stable, except those whose energy is only an estimate. Each functional relaxes from the last one's structure, and stops once it's predicted to gain under 8 meV more (16 in r²SCAN, after its first step), so distances may be a few hundredths of an Å off its own minimum, or still the last one's. One k-point can split bonds that should be equal, by as much as 6% for a soft centre in a narrow gap, and so a splitting of that size doesn't show a real distortion. A guest's move off its site may be false too. Orbitals are Kohn–Sham ones at the supercell's one k-point, which misses the band edges, and count from that functional's own valence-band top with no correction for the cell's charge, so they aren't transition levels. The nearest atoms needn't all be bonded.", "host_band_edges_on_r²SCAN's_structure_with_the_mean_potentials_aligned": {"r²SCAN": {"valence_band_top_eV": 0.0, "conduction_band_bottom_eV": 5.12}, "HSE06": {"valence_band_top_eV": -0.83, "conduction_band_bottom_eV": 5.42}}, "host_static_permittivity_in_r²SCAN_principal_values": [11.2, 11.2, 11.2], "r²SCAN": {"moments_and_shares": "within VASP's atomic spheres", "nearest_atoms_of_the_replaced_atom_Å": {"O": [2.31, 2.31, 2.31, 2.31, 2.44, 2.44, 2.44, 2.44]}, "by_charge": {"+1": {"is_settled": false, "nearest_atoms_Å": {"O": [2.37, 2.38, 2.39, 2.48, 2.5, 2.5, 2.51, 2.54]}, "guest_off_its_site_Å": 0.02, "largest_move_of_a_host_atom_Å": 0.27, "percent_of_the_trapped_carrier_on_the_guest": 4}, "0": {"no_atom_moved_in_this_functional": true, "nearest_atoms_Å": {"O": [2.4, 2.4, 2.41, 2.41, 2.51, 2.51, 2.51, 2.51]}, "guest_off_its_site_Å": 0.0, "largest_move_of_a_host_atom_Å": 0.1, "the_cell's_moment_μB": 0, "highest_filled_orbital": {"eV": 0.03, "percent_on_the_guest": 5}, "lowest_empty_orbital": {"eV": 5.26, "percent_on_the_guest": 11}}, "-1": {"nearest_atoms_Å": {"O": [2.41, 2.42, 2.44, 2.44, 2.53, 2.53, 2.53, 2.54]}, "guest_off_its_site_Å": 0.02, "largest_move_of_a_host_atom_Å": 0.12, "the_cell's_moment_μB": 1, "moment_on_the_guest_μB": 0.12, "highest_filled_orbital": {"eV": 5.05, "percent_on_the_guest": 18}, "lowest_empty_orbital": {"eV": 5.37, "percent_on_the_guest": 5}}}}, "HSE06": {"moments_and_shares": "Hirshfeld's and Voronoi's, in our DFT code", "nearest_atoms_of_the_replaced_atom_Å": {"O": [2.3, 2.3, 2.31, 2.31, 2.44, 2.44, 2.44, 2.44]}, "by_charge": {"+2": {"is_settled": false, "nearest_atoms_Å": {"O": [2.37, 2.37, 2.37, 2.38, 2.43, 2.44, 2.52, 2.52]}, "guest_off_its_site_Å": 0.25, "largest_move_of_a_host_atom_Å": 0.77, "the_cell's_moment_μB": 0, "highest_filled_orbital": {"eV": -0.1, "percent_on_the_guest": 4}, "lowest_empty_orbital": {"eV": 5.44, "percent_on_the_guest": 0}}, "+1": {"is_settled": false, "nearest_atoms_Å": {"O": [2.37, 2.38, 2.39, 2.48, 2.5, 2.51, 2.5, 2.55]}, "guest_off_its_site_Å": 0.01, "largest_move_of_a_host_atom_Å": 0.28, "the_cell's_moment_μB": 1, "moment_on_the_guest_μB": 0.02, "highest_filled_orbital": {"eV": -0.06, "percent_on_the_guest": 3}, "lowest_empty_orbital": {"eV": 1.43, "percent_on_the_guest": 3}}, "0": {"is_settled": false, "no_atom_moved_in_this_functional": true, "nearest_atoms_Å": {"O": [2.4, 2.4, 2.4, 2.4, 2.51, 2.51, 2.51, 2.51]}, "guest_off_its_site_Å": 0.0, "largest_move_of_a_host_atom_Å": 0.1, "the_cell's_moment_μB": 0, "highest_filled_orbital": {"eV": 0.03, "percent_on_the_guest": 4}, "lowest_empty_orbital": {"eV": 6.44, "percent_on_the_guest": 8}}, "-1": {"is_settled": false, "nearest_atoms_Å": {"O": [2.41, 2.42, 2.44, 2.45, 2.51, 2.51, 2.56, 2.56]}, "guest_off_its_site_Å": 0.07, "largest_move_of_a_host_atom_Å": 0.16, "the_cell's_moment_μB": 1, "moment_on_the_guest_μB": 0.23, "highest_filled_orbital": {"eV": 5.5, "percent_on_the_guest": 18}, "lowest_empty_orbital": {"eV": 6.55, "percent_on_the_guest": 3}}}}, "DD-RSH-CAM": {"moments_and_shares": "Hirshfeld's and Voronoi's, in our DFT code", "nearest_atoms_of_the_replaced_atom_Å": {"O": [2.3, 2.3, 2.3, 2.3, 2.46, 2.46, 2.46, 2.46]}, "by_charge": {"+2": {"is_settled": false, "nearest_atoms_Å": {"O": [2.37, 2.37, 2.39, 2.39, 2.43, 2.44, 2.52, 2.52]}, "guest_off_its_site_Å": 0.24, "largest_move_of_a_host_atom_Å": 0.79, "the_cell's_moment_μB": 0, "highest_filled_orbital": {"eV": -0.09, "percent_on_the_guest": 4}, "lowest_empty_orbital": {"eV": 7.67, "percent_on_the_guest": 1}}, "+1": {"is_settled": false, "nearest_atoms_Å": {"O": [2.32, 2.37, 2.39, 2.49, 2.5, 2.52, 2.52, 2.53]}, "guest_off_its_site_Å": 0.04, "largest_move_of_a_host_atom_Å": 0.23, "the_cell's_moment_μB": 1, "moment_on_the_guest_μB": 0.04, "highest_filled_orbital": {"eV": -0.11, "percent_on_the_guest": 2}, "lowest_empty_orbital": {"eV": 3.92, "percent_on_the_guest": 6}}, "0": {"is_settled": false, "nearest_atoms_Å": {"O": [2.39, 2.39, 2.4, 2.4, 2.52, 2.52, 2.52, 2.53]}, "guest_off_its_site_Å": 0.0, "largest_move_of_a_host_atom_Å": 0.1, "the_cell's_moment_μB": 0, "highest_filled_orbital": {"eV": 0.04, "percent_on_the_guest": 4}, "lowest_empty_orbital": {"eV": 8.22, "percent_on_the_guest": 10}}, "-1": {"is_settled": false, "nearest_atoms_Å": {"O": [2.41, 2.41, 2.44, 2.44, 2.52, 2.52, 2.58, 2.58]}, "guest_off_its_site_Å": 0.08, "largest_move_of_a_host_atom_Å": 0.16, "the_cell's_moment_μB": 1, "moment_on_the_guest_μB": 0.24, "highest_filled_orbital": {"eV": 6.16, "percent_on_the_guest": 19}, "lowest_empty_orbital": {"eV": 8.36, "percent_on_the_guest": 3}}, "-2": {"is_settled": false, "nearest_atoms_Å": {"O": [2.45, 2.45, 2.45, 2.45, 2.57, 2.57, 2.57, 2.57], "Al": [3.06, 3.06]}, "guest_off_its_site_Å": 0.0, "largest_move_of_a_host_atom_Å": 0.17, "the_cell's_moment_μB": 0, "highest_filled_orbital": {"eV": 6.3, "percent_on_the_guest": 16}, "lowest_empty_orbital": {"eV": 8.42, "percent_on_the_guest": 0}}}}}, "structure": {"host": {"relaxed_in": "r²SCAN", "relaxed_by": "our DFT code", "cell": {"a": 12.01}, "sites": [["Y", "24c", 0.125, 0, 0.25], ["Al", "16a", 0, 0, 0], ["Al", "24d", 0.375, 0, 0.25], ["O", "96h", 0.0307, 0.0504, 0.649]], "starting_structure": "a measured one from the Crystallography Open Database"}, "defect_in_r²SCAN": {"supercell_vectors_Å": [[6.005, 6.005, -6.005], [6.005, 6.005, 6.005], [6.005, -6.005, -6.005]], "the_16_nearest_atoms_from_the_guest_by_charge_Å": {"+1, not settled": [["O", 1.93, 1.22, -0.65], ["O", -1.94, 0.61, -1.24], ["O", 1.94, -1.25, 0.62], ["O", 0.24, 0.34, 2.44], ["O", -0.27, -2.46, -0.38], ["O", -0.28, 2.47, 0.33], ["O", 0.29, -0.36, -2.47], ["O", -2.1, -0.74, 1.23], ["Al", 3.03, -0.01, -0.01], ["Al", -3.1, 0.0, -0.08], ["Al", 1.52, 3.02, -0.02], ["Al", 1.53, -3.03, -0.01], ["Al", -1.52, 0.0, -3.03], ["Al", -1.51, -0.01, 3.1], ["Al", 1.49, 1.49, 2.99], ["Al", -1.51, 3.01, 1.48]], "0": [["O", -1.95, -0.63, 1.25], ["O", -1.96, 0.63, -1.25], ["O", 1.96, 1.25, -0.63], ["O", 1.96, -1.25, 0.63], ["O", -0.28, 2.47, 0.36], ["O", -0.28, -2.47, -0.36], ["O", 0.28, -0.36, -2.47], ["O", 0.28, 0.36, 2.47], ["Al", -3.04, 0.0, 0.0], ["Al", 3.04, 0.0, 0.0], ["Al", -1.52, 0.01, -3.02], ["Al", -1.52, -0.01, 3.02], ["Al", 1.52, 3.02, -0.01], ["Al", 1.52, -3.03, 0.01], ["Y", -1.51, 3.02, -1.5], ["Al", -1.5, 3.02, 1.5]], "-1": [["O", -1.97, -0.61, 1.26], ["O", -1.96, 0.61, -1.26], ["O", 2.0, -1.25, 0.6], ["O", 2.0, 1.26, -0.62], ["O", -0.25, -2.48, -0.4], ["O", -0.25, 2.49, 0.39], ["O", 0.29, 0.39, 2.48], ["O", 0.29, -0.39, -2.49], ["Al", -3.03, 0.0, 0.0], ["Al", 3.07, 0.0, 0.0], ["Al", -1.5, 0.0, 3.02], ["Al", -1.5, 0.0, -3.03], ["Al", 1.54, -3.02, 0.0], ["Al", 1.54, 3.03, -0.01], ["Y", -1.47, -2.99, 1.5], ["Y", -1.47, 2.99, -1.51]]}}}, "notes": {"on all the methods": ["Charges from +2 to −2 were calculated, in a supercell of 80 atoms whose images lie 10.4 Å apart. There, at one mean-value k-point, away from Γ, VASP relaxed 30 defect structures with PBEsol, and then, with r²SCAN, the best at each charge that the defect held. A relaxation stops, often at its first step in the second functional, once it is predicted to gain under 4 meV more in the first or 8 meV in the second (16 after its first step), and that gain is counted. One that runs out of steps may have up to 50 meV left. The size correction (after Kumagai and Oba) uses a static permittivity of 11.2. Of the structures in PBEsol, 8 began from random distortions, at charges of 0 and −1. Where PBEsol left other forms near the best there, the lowest few were relaxed in r²SCAN too. That stage found no clearly lower state that is counted.", "With r²SCAN, VASP also ran the states that are stable or nearly so in a larger supercell, of 160 atoms whose images lie 12.0 Å apart, but at a charge of −1, a carrier that was held in the first cell didn't stay localised there by our test, which can be too strict. So they all keep the first cell's energies, of which that state's is less sure than usual.", "An electron that might trap itself beside it wasn't sought.", "Only the nearest neighbours are listed, so longer bonds may be left out.", "Every value leaves out spin–orbit coupling, which in r²SCAN hardly changes the host's gap.", "The host was relaxed with its symmetry kept. On a coarser k-mesh that both codes took, VASP's gap with the supercell's PAW files differs from our DFT code's in HSE06 by +0.012 eV (+0.2%).", "DD-RSH-CAM's share of exact exchange comes from the electronic permittivity in r²SCAN, and wasn't made self-consistent. Fitted to the screening in the random-phase approximation on r²SCAN's bands, its inverse range is 1.45 Å⁻¹.", "The search can still miss a lower structure. In 91 settled defects of a random sample, twelve further random starting structures at each charge that they held lowered the least energy at some Fermi level by over 0.1 eV in 11, in r²SCAN's first supercell. The median of those falls was 0.4 eV (17% of the gap), and the largest 1.9 eV. Counting unstable charges too, 27 of 424 states fell by over 0.1 eV. This record's values include no such further random structures.", "To scale any error here, 0.1 eV is 1.6% of this crystal's gap in HSE06. The tests and other runs of ours that the methods' notes cite mostly used earlier builds of the programs."], "on r²SCAN": ["Aligned by the mean electrostatic potential, HSE06's valence-band top lies 0.83 eV below r²SCAN's, and its conduction-band bottom 0.31 eV above r²SCAN's, whose gap is 5.12 eV with the supercell's settings. Unless it is said below, a deep level stays put while those edges move, so its depth changes by that edge's shift.", "Where one more hole or electron leaves the structure and the other spins much as they were, the number of such carriers that are taken to move with their band edge grows by at most one, and beyond the stable charges it doesn't fall. ", "At a charge of 0, it has 8 O at 2.40 to 2.51 Å, where Y had 8 O at 2.31 to 2.44 Å. At a charge of −1, with one unpaired electron and 80% of the atoms' spin on one La and four Y, it has 8 O at 2.41 to 2.54 Å, where Y had 8 O at 2.31 to 2.44 Å. At a charge of +1 the defect has the localised hole. It is shared by two O, which close from 2.85 to 2.49 Å and hold 46% and 35% of its orbital.", "At a charge of +2 it or the atoms near it can rearrange, but the best such structure that was found misses being stable by 0.61 eV where it comes nearest: it has 8 O at 2.38 to 2.54 Å, where Y had 8 O at 2.31 to 2.44 Å, and lies 0.3 Å off the site, and 2 O atoms have moved 0.7 Å off their sites, and two O have formed a bond of 1.52 Å.", "The following capture's numbers are only for information, and aren't settled, since the energy of one of its two charges isn't. At a charge of +1 the defect can capture an electron from the conduction-band bottom, which frees 5.45 eV. The atoms then move, by 2.0 amu^½ Å in mass-weighted distance, and give 1.27 eV to phonons, so the emission peaks at 4.17 eV. Of that relaxation, 0.40 eV is the correction for the cell's size, mostly for the ions' polarisation beyond it. The motion and its forces are only those within the cell. By the forces that set off that motion, the phonons' mean energy is 64 meV, and so the Huang–Rhys factor is 20. That makes the band 0.67 eV wide at half its height in the cold, and 0.73 eV at 300 K. The two states' parabolas cross 3.4 eV up, which is the classical barrier to capture without light. Any error in HSE06's gap passes into these energies.", "Where La has a partly filled d or f shell, its levels are less sure, since r²SCAN misplaces such a shell.", "A hole traps itself beside it by 0.81 eV, and in the perfect crystal by 0.66 eV, so the defect hardly binds it, and the energy and levels at a charge of +1 aren't counted.", "These numbers aren't settled, and are only for information. With the Fermi level at the valence-band top, the formation energy came out at 0.47 eV at a charge of +2 and −0.14 eV at +1. A localised carrier's energy is from an orbital of the distorted cell without it, and moves with its band edge from r²SCAN to HSE06. Counted from the valence-band top, the runs put the level (+1/0) at 0.81 eV.", "O₂ is taken as no richer than at 1000 K and 1 bar, and all else is at 0 K.", "At a charge of −2, where it isn't stable, the last carriers may be the band's own, which only so small a cell holds near the defect. The level (0/−1) lies inside r²SCAN's own conduction band, and would leave the gap if it moved with that edge to HSE06's. The level (0/−1) lies so near the conduction-band bottom that the charge −1 may not be stable. By this method, the last electron at a charge of −1 is bound hardly more deeply, if at all, than one that traps itself in the perfect crystal, which gains perhaps 0.25 eV with its self-interaction avoided. So it may belong or pass to the host, and that charge may not be stable. HSE06 often makes so wide a gap too narrow, by a few tenths of an eV or, in the widest, by over 2 eV, so levels may lie further from one edge or both than is given, and one just inside the true gap may be missed. The edges' error also passes into the formation energies of charged states, and of those with a shallow or localised carrier.", "The chemical potentials rest on energies at 0 K in r²SCAN, by our DFT code, of the elements, the host and any competing phases, each relaxed within its symmetry and searched for lower magnetic states in small cells. Those phases were picked from lists of known and predicted crystals by earlier calculations and learned potentials' estimates, so one may have been missed. Unmeasured cells that seem to be only the host with a little of the guest weren't counted.", "The formation energy depends only on the difference between the two chemical potentials, and other pairs may give the same."], "on HSE06": ["Our DFT code then relaxed the perfect cell and six of the defect's structures in HSE06, on the same lattice. The perfect cell's atoms moved by up to 0.01 Å, which gained 0.02 eV, and the defect's structures were given the same moves beforehand. The valence-band top and the gap of 6.28 eV are HSE06's by our DFT code for the crystal's own cell, whose atoms were relaxed likewise, but on a k-mesh and with its symmetry kept. That widened the gap by 0.03 eV.", "The study in r²SCAN has these doubts. A hole traps itself beside it by 0.81 eV, and in the perfect crystal by 0.66 eV, so the defect hardly binds it, and the energy and levels at a charge of +1 aren't counted. The hybrid started only from its structures, so a level beside a charge of +1 isn't settled here either.", "At a charge of +2, some of the holes are in a bond between the host's own O atoms. In HSE06 the lowest such bond that we found in the perfect crystal, calculated likewise, has its own level (+2/0) 0.34 eV above the valence-band top. The defect's state in HSE06 lies 0.33 eV higher than it would with such holes in such bonds far away (by that bond's energy in the first supercell), so they are taken as the host's, and that method counts no charge from +2 up. Whether a charge more positive than +1 is stable isn't known.", "At each structure's end our DFT code searched for a lower electronic state, with the net spin free. The atoms were held in that search, so it can miss a state that is lower only once they have moved. At a charge of −2 the state that counts is that search's, with opposed moments and no net spin, and lies 0.11 eV below the state with no net spin from which the search began, which is part of its gain on relaxing.", "As the Fermi level rises through the gap, the defect's charge seems to go from +2 to +1, then 0, then −1. (+2/+1) isn't settled, and came out 0.16 eV above the valence-band top and 6.12 eV below the conduction-band bottom. (+1/0) isn't settled, and came out 0.25 eV above the valence-band top and 6.03 eV below the conduction-band bottom. (0/−1) lies 6.20 eV above the valence-band top and 0.08 eV below the conduction-band bottom.", "Counting from the valence-band top, the study from r²SCAN's energies, in HSE06's gap of 6.25 eV on r²SCAN's structure, has (+1/0) at 0.81 eV; (0/−1) at 6.17 eV. That study's energy at a charge of +1 isn't plain r²SCAN's, whose self-interaction tends to spread a carrier. The trapped hole's energy is taken from its orbital, as calculated in the same structure without that carrier. Not all of that study's levels are settled.", "At a charge of 0, it has 8 O at 2.40 to 2.51 Å, where Y had 8 O at 2.30 to 2.44 Å. At a charge of +1, with one unpaired electron and 84% of the atoms' spin on two O, it has 8 O at 2.37 to 2.55 Å, where Y had 8 O at 2.30 to 2.44 Å. At a charge of −1, with one unpaired electron and 63% of the atoms' spin on one La and two Y, it has 8 O at 2.41 to 2.56 Å, where Y had 8 O at 2.30 to 2.44 Å. At a charge of +2, it has 8 O at 2.37 to 2.52 Å, where Y had 8 O at 2.30 to 2.44 Å, and 2 O atoms have moved 0.8 Å off their sites, and two O have formed a bond of 1.46 Å.", "The defect's own relaxation in HSE06 gained 0.05 eV at +2, 0.01 eV at +1, 0.00 eV at 0, 0.07 eV at −1 and 0.21 eV at −2. With self-interaction taken out, the study in r²SCAN traps a hole 0.81 eV from the valence-band top, at a charge of +1. Methods can differ by half an eV or more on such a carrier, even on one structure.", "The following capture's numbers are only for information, and aren't settled, since its level isn't. At a charge of +1 the defect can capture an electron from the conduction-band bottom, which frees 6.03 eV. The atoms then move, by 2.2 amu^½ Å in mass-weighted distance, and give 1.36 eV to phonons, so the emission peaks at 4.67 eV. Of that relaxation, 0.35 eV is the correction for the cell's size, mostly for the ions' polarisation beyond it. The motion and its forces are only those within the cell. By the forces that set off that motion, the phonons' mean energy is 65 meV, and so the Huang–Rhys factor is 21. That makes the band 0.70 eV wide at half its height in the cold, and 0.76 eV at 300 K. The two states' parabolas cross 4.0 eV up, which is the classical barrier to capture without light. Any error in HSE06's gap passes into these energies.", "Where La has a partly filled d or f shell, its levels are less sure, since its starting structures and spins come from semilocal functionals, and a hybrid too can misplace such a shell. That near the valence-band top, and at so high a charge, (+2/+1) may not lie in the gap at all, given the error of the correction for the cell's size.", "The level (0/−1) lies so near the conduction-band bottom that the charge −1 may not be stable. In the study in r²SCAN, the last electron at a charge of −1 is bound hardly more deeply, if at all, than one that traps itself in the perfect crystal, which gains perhaps 0.25 eV with its self-interaction avoided. So it may belong or pass to the host, and that charge may not be stable. HSE06 often makes so wide a gap too narrow, by a few tenths of an eV or, in the widest, by over 2 eV, so levels may lie further from one edge or both than is given, and one just inside the true gap may be missed.", "The search can miss holes that are trapped on separate anions, and the hybrid was given a further start for them only where its notes say so, on one choice of atoms. So a state with several holes may lie lower than any here, by some tenths of an eV or more, which would move or add levels on the valence band's side.", "This La has no valence electron left to give once the defect's charge is 0, so at +2 the further holes are on the host's atoms."], "on DD-RSH-CAM": ["Our DFT code then relaxed the perfect cell and six of the defect's structures in DD-RSH-CAM, on the same lattice. The perfect cell's atoms moved by up to 0.02 Å, which gained 0.08 eV, and the defect's structures were given the same moves beforehand. The valence-band top and the gap of 8.08 eV are DD-RSH-CAM's by our DFT code for the crystal's own cell, whose atoms were relaxed likewise, but on a k-mesh and with its symmetry kept. That widened the gap by 0.01 eV. DD-RSH-CAM's share of exact exchange falls from 100% at short range to 29% at long range, which is the inverse of the crystal's electronic permittivity, and is half way between at 0.3 Å.", "The study in r²SCAN has these doubts. A hole traps itself beside it by 0.81 eV, and in the perfect crystal by 0.66 eV, so the defect hardly binds it, and the energy and levels at a charge of +1 aren't counted. The hybrid started only from its structures, so a level beside a charge of +1 isn't settled here either.", "A charge of −2 isn't counted, since its last carriers may belong to the host, and stay near the defect only in so small a cell. But it may be a real state of the defect.", "At a charge of +2, some of the holes are in a bond between the host's own O atoms. In DD-RSH-CAM the lowest such bond that we found in the perfect crystal, calculated likewise, has its own level (+2/0) 1.56 eV above the valence-band top. The defect's state in DD-RSH-CAM lies 0.35 eV higher than it would with such holes in such bonds far away (by that bond's energy in the first supercell), so they are taken as the host's, and that method counts no charge from +2 up. Whether a charge more positive than +1 is stable isn't known.", "At each structure's end our DFT code searched for a lower electronic state, with the net spin free. The atoms were held in that search, so it can miss a state that is lower only once they have moved. At a charge of −2 the state that counts is that search's, with opposed moments and no net spin, and lies 0.17 eV below the state with no net spin from which the search began, which is part of its gain on relaxing.", "As the Fermi level rises through the gap, the defect's charge seems to go from +2 to +1, then 0, then −1, then −2. (+2/+1) isn't settled, and came out 1.33 eV above the valence-band top and 6.75 eV below the conduction-band bottom. (+1/0) isn't settled, and came out 1.50 eV above the valence-band top and 6.58 eV below the conduction-band bottom. (0/−1) lies 7.46 eV above the valence-band top and 0.62 eV below the conduction-band bottom. (−1/−2) isn't settled, and came out 7.96 eV above the valence-band top and 0.12 eV below the conduction-band bottom.", "Counting from the valence-band top, the study from r²SCAN's energies, in HSE06's gap of 6.3 eV, has (+1/0) at 0.81 eV; (0/−1) at 6.17 eV. That puts (+1/0) 5.45 eV and (0/−1) 0.08 eV below HSE06's conduction-band bottom. That study's energy at a charge of +1 isn't plain r²SCAN's, whose self-interaction tends to spread a carrier. The trapped hole's energy is taken from its orbital, as calculated in the same structure without that carrier. Not all of that study's levels are settled.", "At a charge of 0, it has 8 O at 2.39 to 2.53 Å, where Y had 8 O at 2.30 to 2.46 Å. At a charge of +1, with one unpaired electron and 81% of the atoms' spin on one O, it has 8 O at 2.32 to 2.53 Å, where Y had 8 O at 2.30 to 2.46 Å. At a charge of −1, with one unpaired electron and 66% of the atoms' spin on one La and two Y, it has 8 O at 2.41 to 2.58 Å, where Y had 8 O at 2.30 to 2.46 Å. At a charge of +2, it has 8 O at 2.37 to 2.52 Å, where Y had 8 O at 2.30 to 2.46 Å, and 2 O atoms have moved 0.8 Å off their sites, and two O have formed a bond of 1.44 Å. At a charge of −2, it has 8 O at 2.45 to 2.57 Å, where Y had 8 O at 2.30 to 2.46 Å.", "The defect's own relaxation in DD-RSH-CAM gained 0.18 eV at +2, 0.17 eV at +1, 0.00 eV at 0, 0.12 eV at −1 and 0.39 eV at −2. With self-interaction taken out, the study in r²SCAN traps a hole 0.81 eV from the valence-band top, at a charge of +1. Methods can differ by half an eV or more on such a carrier, even on one structure.", "The following capture's numbers are only for information, and aren't settled, since its level isn't. At a charge of +1 the defect can capture an electron from the conduction-band bottom, which frees 6.58 eV. The atoms then move, by 2.2 amu^½ Å in mass-weighted distance, and give 1.53 eV to phonons, so the emission peaks at 5.05 eV. Of that relaxation, 0.41 eV is the correction for the cell's size, mostly for the ions' polarisation beyond it. The motion and its forces are only those within the cell. By the forces that set off that motion, the phonons' mean energy is 67 meV, and so the Huang–Rhys factor is 23. That makes the band 0.75 eV wide at half its height in the cold, and 0.81 eV at 300 K. The two states' parabolas cross 4.2 eV up, which is the classical barrier to capture without light. Any error in DD-RSH-CAM's gap passes into these energies.", "Where La has a partly filled d or f shell, its levels are less sure, since its starting structures and spins come from semilocal functionals, and a hybrid too can misplace such a shell. That near the conduction-band bottom, and at so high a charge, (−1/−2) may not lie in the gap at all, given the error of the correction for the cell's size.", "In the study in r²SCAN, the last electron at a charge of −1 is bound hardly more deeply, if at all, than one that traps itself in the perfect crystal, which gains perhaps 0.25 eV with its self-interaction avoided. So it may belong or pass to the host, and that charge may not be stable. In our tests on oxides of Zn, Cd or main-group metals, DD-RSH-CAM's gap was usually wider than the measured one, in nine of them by 0.7 eV on average. So this gap may be too wide, and levels may lie nearer one edge or both than is given.", "The search can miss holes that are trapped on separate anions, and the hybrid was given a further start for them only where its notes say so, on one choice of atoms. So a state with several holes may lie lower than any here, by some tenths of an eV or more, which would move or add levels on the valence band's side.", "This La has its usual valence at a charge of 0, so at −2 the last electrons may be trapped on the host's atoms beside it.", "This La has no valence electron left to give once the defect's charge is 0, so at +2 the further holes are on the host's atoms."]}, "run_times": ["HSE06 single point, with a search for lower states, in our DFT code, 2 runs (80 atoms): 205 to 353 s each on 8 vCPUs (AMD EPYC, Intel Xeon).", "HSE06 relaxation, with a search for lower states, in our DFT code, 7 runs (80 atoms): 130 to 3,742 s each on 8 vCPUs (AMD EPYC, Intel Xeon).", "HSE06 band edges of the host in our DFT code (80 atoms): 66 s on 16 vCPUs (AMD EPYC).", "HSE06 relaxation of the host's own cell in our DFT code (80 atoms): 94 s on 8 vCPUs (AMD EPYC).", "HSE06 band edges of the host in our DFT code (80 atoms): 434 s on 8 vCPUs (Intel Xeon).", "DD-RSH-CAM single point, with a search for lower states, in our DFT code, 2 runs (80 atoms): 325 to 337 s each on 8 vCPUs (AMD EPYC, Intel Xeon).", "DD-RSH-CAM relaxation, with a search for lower states, in our DFT code, 7 runs (80 atoms): 237 to 7,351 s each on 8 vCPUs (AMD EPYC, Intel Xeon).", "DD-RSH-CAM band edges of the host in our DFT code (80 atoms): 80 s on 16 vCPUs (AMD EPYC).", "DD-RSH-CAM relaxation of the host's own cell in our DFT code (80 atoms): 570 s on 8 vCPUs (Intel Xeon).", "DD-RSH-CAM band edges of the host in our DFT code (80 atoms): 540 s on 8 vCPUs (Intel Xeon).", "HSE06 single point of a reference in our DFT code, 2 runs (2 to 4 atoms): 32 to 67 s each on 8 vCPUs (AMD EPYC).", "r²SCAN single point, with a search for lower states, in our DFT code, 4 runs (80 atoms): 39 to 142 s each on 8 vCPUs (AMD EPYC, Intel Xeon).", "r²SCAN single point of a reference in our DFT code, 2 runs (2 to 4 atoms): 5 to 11 s each on 8 vCPUs (AMD EPYC, Intel Xeon).", "G₀W₀ of the host in our DFT code (80 atoms): 156 s on 16 vCPUs (Intel Xeon).", "G₀W₀ of a doped supercell in our DFT code (80 atoms): 44 s on 16 vCPUs (AMD EPYC)."]}